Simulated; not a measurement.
{"material": "amorphous Ge₂₉Sb₇Te₆₄", "family": "selector and phase-change alloys", "design": {"base": "Te", "second": "Ge", "second_percent": 29, "third": "Sb", "third_percent": 7, "fourth": null, "fourth_percent": 0}, "nominal_atomic_percent": {"Ge": 29.0, "Sb": 7.0, "Te": 64.0}, "method": "One cell of this glass, which learned potentials quenched from the melt and DFT then relaxed. One cell's values scatter about the glass's. The melts were cooled under a load, which was chosen to bring six trial glasses near their measured densities. So fast a quench leaves more disorder than a real glass has, and the composition may really crystallise or unmix. The cells were relaxed in r²SCAN+rVV10 at one k-point, without spin, first by VASP and then more tightly by our DFT code, which moved this cell's atoms by up to 0.12 Å. The density, the neighbours, the spectrum and HSE06's levels are our DFT code's, of the cells as it left them. The moduli, the formation energy and any dielectric constant are VASP's, of the cells as VASP had left them. A cell counts as relaxed if no force is over 0.15 eV/Å. A learned potential proposes how the ions follow a strain or a field, and directions in which it slides are pinned. That can leave one cell's modulus a fifth too high. The moduli are Voigt's averages, an upper bound. Neighbours are counted within 0.4 Å of the sum of their covalent radii but not across four-membered rings, and their means are over the atoms. The mean bond length averages each kind of bond's median. The formation energy is from the elements' crystals and molecules, whose runs had their own cutoff and k-meshes, with no correction. The electrons' responses are plain r²SCAN's. The spectrum is our DFT code's, of independent electrons on a 2×2×2 mesh, with the empty bands raised by HSE06's shift. Tauc's line is fitted where α is 100,000 to 400,000 per cm. The index is at 1550 nm, from that spectrum alone. The index leaves out the defects' absorption, below the Tauc gap or under 0.25 eV in r²SCAN. A nearly gapless cell's index can be a fifth from the others'. The gap between a cell's HSE06 levels is left out where its gap at Γ in r²SCAN+rVV10 is under 0.25 eV, as such a cell may have a lower state with spin.", "check_against_measurements": {"summary": "Against measurements on chalcogenide films and glasses, this method's mean error, and its root-mean-square error in a change, were: density 3% low and 4% (32 cases, and 1 with no value); Young's modulus 14% low and 20% (32 cases); index 7% high and 11% (18 cases); dielectric constant κ 4% high and 24% (8 cases, and 2 with no value); Tauc gap 22% low and 29% (27 cases). Over amorphous materials of all sorts, they were 1% high and 2% for 50 bond lengths, and 1% high and 13% for 53 coordination numbers. Between like materials the Tauc gap did no better than predicting no change. There were too few cases to judge dielectric constant κ. No formation energy or thermal conductivity was compared. The check didn't have our DFT code's relaxation, spectra and levels, so the errors with those are untested.", "properties": {"density": {"bar": "met", "least_change_taken_as_resolved": "10%"}, "Young's modulus": {"bar": "missed, with an error in a change of 20%, against a bar of 13% and 44% for predicting no change", "least_change_taken_as_resolved": "22%"}, "refractive index": {"bar": "missed, with an error in a change of 11%, against a bar of 3.5% and 22% for predicting no change", "least_change_taken_as_resolved": "13%"}, "mean bond length": {"bar": "missed, with an error in a change of 2.7% among films, against a bar of 2% and 22% for predicting no change", "least_change_taken_as_resolved": "4%"}, "mean coordination number": {"bar": "missed, with an error in a change of 13% (15% among films), against a bar of 10% and 69% for predicting no change", "least_change_taken_as_resolved": "17%"}}, "failed": {"Tauc gap, between like materials": "an error in a change of 29%, against a bar of 9% and 24% for predicting no change"}}, "atoms_in_the_cell": {"Ge": 29, "Sb": 6, "Te": 63}, "density_g_per_cm3": 5.563, "youngs_modulus_gpa": null, "mean_coordination": 2.673, "mean_bond_length_angstrom": 2.706, "formation_energy_ev_per_atom": 0.041, "refractive_index": 4.739, "tauc_gap_ev": 0.445, "bulk_modulus_gpa": null, "shear_modulus_gpa": null, "hse06_gap_between_levels_at_gamma_ev": null, "failures": [], "structure_from_the_learned_potential": {"cubic_cell_side_angstrom": 14.687, "positions_angstrom": {"Ge": [[7.857, 7.511, 11.913], [2.46, 2.862, 0.252], [13.932, 7.65, 2.101], [5.778, 6.601, 4.474], [7.597, 6.984, 1.006], [13.088, 1.953, 6.989], [8.821, 5.337, 2.468], [9.518, 3.332, 8.529], [2.393, 14.155, 2.997], [12.475, 9.754, 10.221], [1.333, 6.161, 13.525], [5.673, 0.16, 8.921], [9.753, 11.726, 4.579], [7.445, 14.646, 3.528], [13.09, 5.572, 7.149], [2.393, 14.403, 10.143], [14.322, 8.916, 5.695], [2.207, 13.595, 13.644], [8.843, 0.062, 6.744], [3.149, 6.54, 1.808], [13.113, 0.139, 4.985], [2.659, 10.029, 0.515], [10.956, 8.167, 4.546], [5.649, 14.036, 5.198], [10.851, 7.828, 13.767], [5.504, 14.119, 12.409], [2.387, 0.873, 6.623], [13.015, 9.496, 7.726], [10.429, 3.813, 12.115]], "Sb": [[14.635, 0.594, 1.402], [3.044, 7.118, 6.814], [9.241, 0.17, 11.672], [10.295, 14.295, 1.232], [1.5, 3.587, 9.163], [13.294, 13.472, 11.156]], "Te": [[3.387, 12.308, 11.721], [10.588, 0.749, 8.526], [12.991, 13.243, 2.595], [7.956, 12.323, 6.526], [3.304, 7.93, 13.71], [0.813, 3.325, 6.409], [14.489, 10.939, 11.493], [10.423, 8.032, 11.204], [11.0, 5.28, 14.269], [8.665, 3.1, 1.079], [7.224, 13.225, 10.222], [8.941, 9.111, 0.322], [0.496, 5.311, 1.128], [13.397, 2.36, 9.665], [13.193, 8.844, 14.338], [11.39, 3.798, 6.058], [1.716, 8.982, 2.695], [12.75, 9.952, 3.804], [4.218, 12.105, 3.421], [11.636, 4.629, 9.892], [11.739, 1.673, 12.834], [0.55, 0.545, 12.551], [7.385, 6.633, 9.503], [5.667, 8.116, 2.345], [0.855, 11.902, 0.392], [8.147, 2.953, 11.171], [3.515, 5.326, 4.46], [14.147, 7.126, 11.978], [5.618, 8.23, 6.473], [3.854, 13.291, 7.945], [12.012, 11.727, 6.834], [14.608, 6.438, 5.031], [4.902, 11.388, 0.805], [10.944, 11.841, 9.553], [3.132, 8.481, 9.713], [2.369, 4.049, 12.414], [4.721, 1.613, 10.848], [4.618, 4.29, 0.937], [1.384, 10.497, 8.638], [0.893, 13.683, 5.358], [5.445, 10.148, 9.658], [4.205, 4.617, 8.034], [11.7, 12.491, 14.255], [12.306, 2.217, 0.93], [14.633, 14.086, 8.741], [6.718, 1.61, 7.0], [9.761, 11.821, 12.406], [3.791, 1.372, 4.32], [4.939, 5.727, 10.488], [11.16, 7.587, 7.155], [3.923, 0.44, 0.177], [9.722, 0.905, 4.463], [8.213, 12.472, 2.265], [2.005, 10.001, 5.911], [7.943, 0.22, 14.144], [7.936, 5.24, 4.899], [6.451, 2.105, 2.406], [0.628, 6.279, 9.398], [6.681, 5.754, 13.569], [6.483, 9.782, 12.16], [11.309, 6.159, 2.847], [8.655, 9.263, 4.499], [13.926, 2.34, 3.558]]}}, "structure_relaxed_by_dft": {"cubic_cell_side_angstrom": 14.807, "positions_angstrom": {"Ge": [[7.941, 7.446, 11.888], [2.352, 2.876, 0.297], [14.016, 7.816, 2.003], [5.792, 6.648, 4.439], [7.737, 6.97, 0.923], [13.11, 2.047, 6.997], [8.93, 5.419, 2.509], [9.605, 3.341, 8.552], [2.537, 14.158, 3.094], [12.672, 9.747, 10.436], [1.372, 6.293, 13.498], [5.549, 0.014, 8.906], [9.861, 11.966, 4.653], [7.452, 0.077, 3.693], [13.052, 5.609, 7.136], [2.293, 13.831, 10.206], [14.383, 9.007, 5.823], [2.3, 13.645, 13.843], [8.827, 0.076, 6.904], [3.175, 6.647, 1.669], [13.758, 0.573, 4.91], [2.739, 10.179, 0.626], [10.967, 8.345, 4.483], [5.636, 14.119, 5.298], [10.952, 7.932, 13.787], [5.435, 14.517, 12.408], [2.512, 0.63, 6.865], [13.008, 9.498, 7.844], [10.601, 3.88, 12.174]], "Sb": [[14.524, 0.412, 1.368], [3.08, 7.065, 6.814], [9.342, 0.197, 11.755], [10.161, 14.543, 1.086], [1.391, 3.721, 9.341], [13.304, 13.57, 11.153]], "Te": [[3.909, 12.241, 12.333], [10.723, 0.736, 8.564], [12.748, 13.704, 3.066], [8.052, 12.416, 6.617], [3.397, 8.041, 13.886], [0.734, 3.258, 6.519], [14.673, 11.174, 11.54], [10.467, 7.969, 11.225], [11.089, 5.375, 14.342], [8.803, 3.125, 1.235], [7.229, 13.458, 10.418], [8.974, 9.164, 0.189], [0.506, 5.555, 1.02], [13.483, 2.351, 9.738], [13.269, 9.033, 14.377], [11.446, 3.814, 5.94], [1.559, 9.126, 2.689], [12.869, 10.083, 3.915], [4.336, 12.105, 3.71], [11.708, 4.672, 9.89], [11.984, 1.792, 12.959], [0.732, 0.337, 12.443], [7.395, 6.367, 9.576], [5.742, 8.06, 2.224], [0.865, 11.993, 0.449], [8.321, 2.863, 11.2], [3.542, 5.344, 4.482], [14.283, 7.267, 11.944], [5.601, 8.28, 6.422], [3.918, 13.092, 7.812], [12.095, 11.793, 7.018], [14.671, 6.52, 5.149], [4.958, 11.609, 1.014], [11.029, 11.817, 9.759], [3.307, 8.646, 9.766], [2.232, 4.038, 12.475], [3.918, 1.29, 10.473], [4.489, 4.344, 0.911], [1.437, 10.528, 8.76], [0.925, 13.69, 5.438], [5.728, 10.061, 9.708], [4.133, 4.599, 8.131], [11.771, 12.718, 14.439], [12.74, 2.501, 0.855], [14.657, 14.394, 8.754], [6.707, 1.633, 7.219], [9.881, 11.694, 12.721], [3.839, 1.298, 4.481], [4.954, 5.495, 10.658], [11.164, 7.624, 7.093], [3.879, 0.543, 0.25], [9.695, 1.007, 4.664], [8.315, 12.75, 2.338], [1.942, 10.083, 5.978], [7.835, 0.09, 14.119], [7.995, 5.37, 4.917], [6.509, 2.172, 2.466], [0.616, 6.449, 9.447], [6.993, 5.661, 13.579], [6.706, 9.761, 12.254], [11.395, 6.333, 2.789], [8.687, 9.521, 4.371], [14.74, 2.5, 3.332]]}}, "structure_as_vasp_had_left_it": {"cubic_cell_side_angstrom": 14.807, "positions_angstrom": {"Ge": [[7.936, 7.452, 11.891], [2.352, 2.872, 0.301], [14.015, 7.805, 2.007], [5.8, 6.644, 4.444], [7.738, 6.968, 0.926], [13.097, 1.971, 7.076], [8.932, 5.401, 2.505], [9.626, 3.363, 8.535], [2.551, 14.158, 3.038], [12.672, 9.757, 10.448], [1.375, 6.298, 13.5], [5.547, 0.037, 8.875], [9.894, 11.96, 4.665], [7.475, 0.059, 3.688], [13.078, 5.595, 7.168], [2.328, 13.812, 10.161], [14.396, 9.004, 5.831], [2.295, 13.637, 13.828], [8.838, 0.09, 6.897], [3.182, 6.644, 1.684], [13.686, 0.552, 4.898], [2.741, 10.172, 0.611], [10.975, 8.328, 4.509], [5.637, 14.115, 5.279], [10.948, 7.929, 13.785], [5.434, 14.505, 12.384], [2.493, 0.666, 6.821], [13.031, 9.518, 7.859], [10.574, 3.861, 12.201]], "Sb": [[14.591, 0.458, 1.371], [3.074, 7.091, 6.814], [9.318, 0.229, 11.763], [10.18, 14.527, 1.064], [1.401, 3.725, 9.352], [13.314, 13.596, 11.157]], "Te": [[3.892, 12.226, 12.305], [10.715, 0.738, 8.598], [12.777, 13.678, 2.989], [8.063, 12.425, 6.616], [3.405, 8.039, 13.871], [0.714, 3.236, 6.536], [14.686, 11.187, 11.537], [10.464, 7.969, 11.22], [11.093, 5.37, 14.348], [8.796, 3.107, 1.218], [7.219, 13.474, 10.391], [8.971, 9.167, 0.189], [0.517, 5.539, 1.022], [13.494, 2.375, 9.807], [13.268, 9.033, 14.372], [11.442, 3.784, 6.01], [1.575, 9.112, 2.685], [12.879, 10.067, 3.913], [4.352, 12.095, 3.679], [11.711, 4.669, 9.93], [11.907, 1.76, 13.021], [0.721, 0.357, 12.462], [7.397, 6.396, 9.56], [5.749, 8.069, 2.234], [0.865, 11.991, 0.455], [8.283, 2.887, 11.226], [3.537, 5.351, 4.477], [14.275, 7.274, 11.953], [5.613, 8.286, 6.425], [3.915, 13.1, 7.79], [12.112, 11.811, 7.017], [14.682, 6.508, 5.159], [4.974, 11.591, 0.979], [11.019, 11.822, 9.771], [3.287, 8.645, 9.764], [2.262, 4.05, 12.476], [3.911, 1.301, 10.45], [4.502, 4.325, 0.929], [1.416, 10.569, 8.759], [0.905, 13.711, 5.396], [5.711, 10.06, 9.705], [4.132, 4.603, 8.114], [11.774, 12.689, 14.402], [12.729, 2.505, 0.945], [14.671, 14.401, 8.739], [6.714, 1.654, 7.187], [9.858, 11.678, 12.691], [3.838, 1.306, 4.433], [4.943, 5.547, 10.633], [11.182, 7.625, 7.128], [3.881, 0.521, 0.258], [9.722, 1.01, 4.652], [8.339, 12.728, 2.338], [1.955, 10.092, 5.976], [7.806, 0.045, 14.126], [8.0, 5.353, 4.92], [6.506, 2.163, 2.48], [0.608, 6.457, 9.438], [6.976, 5.664, 13.581], [6.697, 9.77, 12.255], [11.399, 6.316, 2.809], [8.699, 9.517, 4.383], [14.645, 2.557, 3.367]]}}, "notes_on_the_results": {"why_null": "Values of hse06_gap_between_levels_at_gamma_ev that aren't known to be sound are left out. Values of youngs_modulus_gpa, bulk_modulus_gpa and shear_modulus_gpa that aren't known to be sound are left out."}, "run_times": ["melt and quench on a learned NEP in LAMMPS, and an anneal on PET-MAD-S 1.6, 6 runs (98 to 102 atoms): 860 to 1,334 s each on 4 vCPUs (AMD EPYC, Intel Xeon).", "r²SCAN+rVV10 relaxation in our DFT code, 5 runs (98 to 102 atoms): 68 to 104 s each on 8 vCPUs (AMD EPYC).", "r²SCAN optical spectrum and HSE06 levels in our DFT code, 5 runs (98 to 102 atoms): 112 to 201 s each on 16 vCPUs (AMD EPYC, Intel Xeon)."]}